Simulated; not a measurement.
{"material": "amorphous La₆₅Si₃₅ oxide", "family": "amorphous high-κ oxides", "design": {"base": "La", "second": "Si", "second_percent": 35, "third": null, "third_percent": 0, "fourth": null, "fourth_percent": 0, "nitrogen": 0}, "nominal_atomic_percent": {"La": 24.3, "O": 62.62, "Si": 13.08}, "method": "One cell of this glass, which learned potentials quenched from the melt and DFT then relaxed. One cell's values scatter about the glass's. Springs kept the hot anions from pairing. So fast a quench leaves more disorder than a real glass has, and the composition may really crystallise or unmix. VASP then calculated the cells in r²SCAN+rVV10 at one k-point, without spin. A cell counts as relaxed if no force is over 0.15 eV/Å. A learned potential proposes how the ions follow a strain or a field, and directions in which it slides are pinned. That can leave one cell's modulus a fifth too high. The moduli are Voigt's averages, an upper bound. Neighbours are counted within 1.32 times the cation's usual distance to its three nearest anions, and their means are over the cations. The mean bond length averages each kind of bond's median. The formation energy is from the elements' crystals and molecules, whose runs had their own cutoff and k-meshes, with no correction. The electrons' responses are plain r²SCAN's. The spectrum is of independent electrons on a finer mesh, with the empty bands raised by HSE06's shift. Tauc's line is fitted where α is 30,000 to 200,000 per cm, and no gap is given where it ends well below the cells' lowest transitions. The index is at 633 nm, from ε∞ in a finite field, with that spectrum's dispersion.", "check_against_measurements": {"summary": "Against measurements on dense films and bulk glasses of oxides and oxynitrides, this method's mean error, and its root-mean-square error in a change, were: density 1% low and 5% (45 cases); Young's modulus 18% low and 21% (29 cases); index 1% high and 3% (34 cases); dielectric constant κ 3% low and 37% (76 cases); Tauc gap 13% low and 23% (31 cases, and 1 with no value). Over amorphous materials of all sorts, they were 1% high and 2% for 50 bond lengths, and 1% high and 13% for 53 coordination numbers. No formation energy or thermal conductivity was compared.", "properties": {"density": {"bar": "met", "least_change_taken_as_resolved": "12%"}, "Young's modulus": {"bar": "missed, with an error in a change of 21% (23% among films), against a bar of 11% and 64% for predicting no change", "least_change_taken_as_resolved": "26%"}, "refractive index": {"bar": "missed, with an error in a change of 4.1% among films, against a bar of 3.5% and 19% for predicting no change", "least_change_taken_as_resolved": "7%"}, "dielectric constant κ": {"bar": "missed, with an error in a change of 37% (45% among films), against a bar of 15% and 90% for predicting no change", "least_change_taken_as_resolved": "57%"}, "Tauc gap": {"bar": "missed, with an error in a change of 23%, against a bar of 9% and 39% for predicting no change", "least_change_taken_as_resolved": "26%"}, "mean bond length": {"bar": "missed, with an error in a change of 2.7% among films, against a bar of 2% and 22% for predicting no change", "least_change_taken_as_resolved": "4%"}, "mean coordination number": {"bar": "missed, with an error in a change of 13% (15% among films), against a bar of 10% and 69% for predicting no change", "least_change_taken_as_resolved": "17%"}}}, "atoms_in_the_cell": {"La": 24, "O": 62, "Si": 13}, "density_g_per_cm3": 5.129, "youngs_modulus_gpa": 79.796, "mean_coordination": 5.946, "mean_bond_length_angstrom": 2.286, "formation_energy_ev_per_atom": -3.513, "bulk_modulus_gpa": 67.934, "shear_modulus_gpa": 30.591, "failures": [], "structure_from_the_learned_potential": {"cubic_cell_side_angstrom": 11.561, "positions_angstrom": {"La": [[10.434, 8.544, 5.821], [4.3, 11.334, 2.24], [7.32, 5.666, 4.117], [2.473, 2.953, 8.606], [9.138, 7.587, 10.542], [8.263, 2.604, 5.876], [1.36, 8.611, 11.549], [6.846, 10.34, 5.958], [9.106, 3.834, 9.656], [5.906, 8.539, 0.619], [9.919, 9.835, 1.89], [0.539, 1.028, 3.054], [5.911, 4.434, 7.97], [0.37, 6.036, 8.201], [1.511, 7.88, 3.508], [3.546, 6.248, 10.05], [3.377, 6.748, 6.398], [1.61, 10.984, 6.517], [5.873, 2.03, 10.81], [0.534, 4.715, 0.316], [3.958, 10.529, 9.723], [9.047, 3.016, 2.185], [3.656, 5.119, 2.265], [0.265, 4.395, 4.405]], "O": [[11.201, 10.77, 4.89], [11.203, 2.199, 5.29], [1.585, 10.438, 9.694], [4.644, 1.725, 3.878], [2.707, 5.984, 4.133], [7.285, 2.132, 3.624], [6.052, 0.897, 6.444], [11.354, 3.13, 2.383], [3.175, 8.898, 5.051], [3.662, 2.254, 6.183], [0.702, 7.212, 5.783], [2.307, 3.086, 3.949], [3.735, 8.554, 10.831], [5.582, 1.721, 1.615], [7.639, 5.76, 10.645], [10.049, 2.811, 7.63], [7.481, 8.066, 7.464], [2.211, 7.297, 8.442], [1.679, 4.743, 9.823], [3.594, 4.839, 7.784], [9.042, 5.79, 2.19], [0.723, 3.968, 6.912], [10.901, 9.287, 10.321], [5.397, 10.156, 4.164], [11.344, 10.128, 7.769], [11.02, 0.252, 0.925], [5.432, 7.516, 4.749], [2.399, 0.874, 1.466], [10.894, 0.334, 9.828], [8.783, 9.906, 4.342], [8.754, 6.811, 5.662], [6.72, 8.375, 9.987], [0.924, 9.535, 1.966], [9.897, 7.386, 7.929], [9.218, 4.06, 4.325], [9.991, 2.417, 11.349], [2.652, 3.47, 0.85], [8.818, 0.266, 5.946], [10.425, 7.907, 3.401], [5.512, 9.609, 7.964], [5.235, 6.932, 8.242], [5.219, 10.845, 0.178], [2.477, 0.522, 4.52], [4.085, 8.606, 2.571], [0.169, 5.885, 2.58], [6.651, 4.308, 5.791], [5.691, 6.074, 0.941], [10.634, 5.653, 10.181], [5.29, 4.421, 10.536], [4.793, 2.173, 8.441], [7.249, 2.79, 9.107], [3.657, 0.032, 7.487], [10.68, 7.497, 0.86], [8.183, 8.93, 0.82], [7.245, 3.691, 0.533], [0.947, 2.041, 11.087], [8.164, 5.4, 7.925], [9.692, 0.611, 3.307], [5.603, 4.087, 3.029], [2.214, 6.411, 0.642], [3.459, 1.563, 10.666], [0.905, 1.437, 7.496]], "Si": [[11.527, 10.441, 9.352], [11.059, 1.203, 11.201], [6.498, 5.034, 11.519], [8.534, 6.784, 7.26], [5.844, 2.493, 3.027], [2.432, 1.971, 0.286], [3.221, 1.975, 4.636], [10.348, 6.721, 2.268], [11.439, 2.533, 6.86], [6.174, 8.226, 8.484], [4.557, 8.74, 4.139], [9.626, 11.284, 4.659], [4.647, 1.27, 7.11]]}}, "structure_relaxed_by_dft": {"cubic_cell_side_angstrom": 11.494, "positions_angstrom": {"La": [[10.497, 8.455, 5.762], [4.288, 11.386, 2.242], [7.273, 5.733, 4.151], [2.456, 2.937, 8.537], [9.069, 7.507, 10.51], [8.117, 2.606, 6.007], [1.346, 8.596, 11.471], [6.817, 10.271, 5.952], [9.046, 3.732, 9.633], [5.84, 8.565, 0.645], [9.865, 9.747, 1.956], [0.48, 1.069, 3.013], [5.904, 4.499, 7.998], [0.379, 5.965, 8.204], [1.631, 7.726, 3.386], [3.505, 6.225, 10.041], [3.394, 6.72, 6.367], [1.688, 10.882, 6.37], [5.869, 1.951, 10.7], [0.506, 4.664, 0.39], [3.929, 10.495, 9.643], [8.86, 2.978, 2.199], [3.731, 4.956, 2.204], [11.466, 4.401, 4.5]], "O": [[11.162, 10.735, 4.82], [11.036, 2.144, 5.28], [1.576, 10.378, 9.619], [4.452, 2.058, 3.674], [3.149, 6.096, 4.013], [7.2, 2.024, 3.799], [6.063, 0.969, 6.401], [11.129, 3.113, 2.361], [3.063, 8.943, 5.063], [3.641, 2.295, 6.125], [0.755, 6.919, 5.681], [2.103, 3.214, 4.019], [3.72, 8.535, 10.814], [5.77, 1.709, 1.619], [7.427, 5.68, 10.224], [9.961, 2.603, 7.686], [7.435, 7.833, 7.473], [2.168, 7.294, 8.438], [1.662, 4.718, 9.823], [3.547, 4.844, 7.742], [9.018, 5.704, 2.143], [0.608, 3.896, 6.941], [10.851, 9.124, 10.157], [5.216, 10.411, 4.295], [11.343, 9.999, 7.629], [10.989, 0.111, 0.882], [5.511, 7.848, 4.927], [2.332, 0.783, 1.399], [10.757, 0.234, 9.713], [8.759, 9.814, 4.382], [8.82, 6.791, 5.608], [6.732, 8.374, 9.978], [0.965, 9.429, 1.993], [9.885, 7.326, 7.915], [9.056, 4.064, 4.377], [9.781, 2.217, 11.313], [2.566, 3.369, 0.863], [8.774, 0.297, 5.932], [10.376, 7.818, 3.398], [5.558, 9.562, 7.941], [5.152, 6.918, 8.295], [5.201, 10.879, 0.118], [2.461, 0.617, 4.42], [4.173, 8.777, 2.624], [0.196, 5.801, 2.602], [6.448, 4.433, 5.766], [5.691, 6.083, 0.808], [10.517, 5.55, 10.204], [5.151, 4.303, 10.508], [4.744, 2.195, 8.389], [7.195, 2.722, 8.938], [3.688, 0.032, 7.39], [10.671, 7.424, 0.854], [8.138, 8.804, 0.885], [7.312, 3.703, 0.341], [0.847, 1.986, 10.99], [8.328, 5.164, 7.69], [9.585, 0.571, 3.243], [5.9, 4.129, 2.854], [2.254, 6.376, 0.778], [3.402, 1.534, 10.554], [0.947, 1.364, 7.431]], "Si": [[11.467, 10.318, 9.218], [10.92, 1.082, 11.103], [6.442, 4.998, 11.319], [8.575, 6.658, 7.203], [5.893, 2.522, 3.034], [2.344, 1.895, 0.229], [3.104, 2.113, 4.597], [10.316, 6.649, 2.257], [11.331, 2.409, 6.86], [6.172, 8.163, 8.484], [4.511, 8.921, 4.23], [9.571, 11.235, 4.649], [4.641, 1.308, 7.039]]}}, "run_times": ["melt and quench on the learned potential PET-MAD-S 1.6 (with VASP's single points, to correct its pressure), 6 runs (99 atoms): 4,130 to 14,236 s each on 4 vCPUs (AMD EPYC, Intel Xeon).", "r²SCAN+rVV10 relaxation in VASP, 6 runs (99 atoms): 595 to 1,470 s each on 16 vCPUs (AMD EPYC, Intel Xeon).", "r²SCAN response to a field in VASP, 4 runs (99 atoms): 2,711 to 4,017 s each on 16 vCPUs (AMD EPYC).", "r²SCAN+rVV10 force constants in VASP, 4 runs (99 atoms): 881 to 1,684 s each on 16 vCPUs (AMD EPYC, Intel Xeon).", "r²SCAN+rVV10 elastic constants in VASP, 6 runs (99 atoms): 1,146 to 3,810 s each on 16 vCPUs (AMD EPYC, Intel Xeon).", "HSE06 levels in VASP, 4 runs (99 atoms): 449 to 1,712 s each on 16 vCPUs (AMD EPYC, Intel Xeon).", "r²SCAN optical spectrum in VASP, 4 runs (99 atoms): 809 to 2,318 s each on 16 vCPUs (AMD EPYC, Intel Xeon)."]}